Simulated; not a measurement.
{"formula": "Co5Ir", "space_group": "C2/m", "property": "plasma frequency and Fermi velocity", "method": {"name": "r²SCAN", "program": "The DFT code and BoltzTraP2 26.3.1", "known_error": "In our tests on 28 metals, its plasma frequencies missed the measured ones by 13% in the median and were mostly too high, most of all in the magnets Fe and FeSn, at 1.7 and 2.6 times the measured."}, "notes": ["BoltzTraP2 interpolated the bands from 853 irreducible k-points. The sums over the Fermi surface are at 300 K, without spin–orbit coupling. The plasma frequency is Drude's, unscreened. All electrons are taken to have one mean free path λ, which isn't calculated. Correlations that make electrons heavier are left out.", "These are the figures of the magnetic order that is given, and can change much with that order.", "The remaining notes are on the crystal's structure and ground state.", "r²SCAN puts the magnetic metals Cr, Fe and Co too low in energy beside many of their compounds, so one that has been made can seem unstable, most of all where that element is among its competing phases.", "The magnetic orders were compared without spin–orbit coupling, which is strong on Ir, and can change which is lowest.", "r²SCAN can give a metal moments that are too large, or that the real one lacks, and can choose the wrong order."], "values": {"plasma_frequency_eV": 6.25, "rms_fermi_velocity_1e5_m_per_s": 4.54, "resistivity_times_mean_free_path_1e-16_ohm_m2": 6.99, "lowest_plasma_frequency_eV": 6.12, "highest_plasma_frequency_eV": 6.39, "resistivity_times_mean_free_path_along_best_axis_1e-16_ohm_m2": 6.16, "resistivity_times_mean_free_path_along_worst_axis_1e-16_ohm_m2": 7.71, "spin_polarisation_of_current_percent": 29}, "structure": {"cell": {"a": 9.059, "b": 2.834, "c": 5.769, "beta": 108.41}, "sites": [["Co", "2a", 0, 0, 0], ["Co", "4i", 0.3236, 0, 0.6739], ["Co", "4i", 0.3316, 0, 0.1523], ["Ir", "2c", 0, 0, 0.5]], "relaxed_in": "r²SCAN", "starting_structure": "a calculated one from the Alexandria database"}, "ground_state": {"method": "r²SCAN", "program": "dft", "energy_above_hull_meV_per_atom": 10, "magnetic_order": "ferromagnetic"}, "notes_on_the_results": {"notes": ["The plasma frequency is 6.39 eV normal to the bc plane, 6.24 along b and 6.12 along c, with a root mean square of 6.25.", "The resistivity times λ is 6.16 × 10⁻¹⁶ Ω m² along b, 7.27 along [101] and 7.71 at 20° from c, with a harmonic mean of 6.99.", "The mean plasma frequency is 5.02 eV for the majority spin and 3.72 eV for the minority spin, which add in squares. In these sums the two spins have 0.13 and 0.71 states per eV and atom, with root-mean-square velocities of 9.18 and 2.95 × 10⁵ m/s. With one relaxation time, the current's spin polarisation is 29%, in favour of the majority spin.", "The remaining notes are on the crystal's structure and ground state.", "The crystal's relaxation began in space group Cm with 6 atoms in the primitive cell, and ended within 0.03 Å of the higher symmetry of space group C2/m."]}, "run_times": {"this_property": ["r²SCAN single point with band energies, 4 runs (6 atoms, 1,152 k-points, spin-polarised): from 13 s (bands at 320 k-points) to 29 s (bands at 427 k-points) on 16 vCPUs (AMD EPYC), summing to 80 s.", "BoltzTraP2, band interpolation and Boltzmann transport, 2 runs (6 atoms, 17 bands): 32 s (314 irreducible k-points) and 36 s (853 irreducible k-points) on 4 vCPUs (AMD EPYC).", "Together these used 26 vCPU-minutes."]}}